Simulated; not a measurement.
{"formula": "U3Tl2Po6", "space_group": "C2/m", "property": "relaxed structure and formation energy", "method": {"name": "r²SCAN+rVV10", "program": "dft", "known_error": "On compounds of Pa to Cm in our tests, with or without rVV10, it missed over 50 measured formation enthalpies by 0.07 to 0.08 eV per atom and 147 volumes by 2.2% on average. Its competing phases and elements may have used any of our builds. Put on one zero, their energies agreed within 0.13 meV per atom in nine of ten, but about one magnetic run in fifty ended in another state."}, "notes": ["DFT took every step of the relaxation. No distortion of lower symmetry was looked for, except any that an order of spins or orbitals brings, so the crystal may be unstable against one.", "The values with spin–orbit coupling rest on a further run, with no atom moved and the spins started along c. All the others leave it out. With Pa to Cm we haven't tested the coupling's effect on the formation energy against measurement, and it can differ much between functionals and between programs.", "The hull is built from a list of measured and predicted phases of these elements, in the same method. Most of those were relaxed by a learned potential and then loosely by DFT, which in a few left the potential's cell as it was.", "In our tests the cohesive energies of Th to Cm missed by up to 1 eV per atom.", "Without spin–orbit coupling, which lowers free atoms of Tl, Pb, Bi and Po, the cohesive energy is too high.", "The density takes Po's mass number as 209.", "The states at the Fermi level are averaged over about 0.1 eV.", "A label such as U1 counts that element's sites, in the structure's order.", "Our list of phases has no other structure of this formula, so none was compared.", "Nearly all the compounds of Po from which the hull is built are copies of like elements' compounds, so a missing competing phase is likelier than usual.", "A partly filled 5f shell has several states in r²SCAN, and a calculation can end in one that is up to 0.1 eV per atom above the lowest, with another gap and another ranking of the magnetic orders. In our tests, r²SCAN's volumes for metals with moments on uranium ran from 4% too small to 7% too large.", "The moments on uranium are the spins alone, without the orbital moment, which opposes the spin and is usually as large or larger. The real moments on uranium, and their order, may be quite different, and in many such metals they vanish.", "DFT can miss strong correlation in the 5f bands of uranium, so the real states at the Fermi level may be quite different.", "r²SCAN+rVV10 can give a metal moments that are too large, or that the real one lacks, and can choose the wrong order."], "caution": "Some of these results are doubtful; see the notes after them.", "structure": {"cell": {"a": 7.762, "b": 13.446, "c": 8.727, "beta": 107.39}, "sites": [["U", "2a", 0, 0, 0], ["U", "4g", 0, 0.3309, 0], ["Tl", "4h", 0, 0.1653, 0.5], ["Po", "4i", 0.2623, 0, 0.7732], ["Po", "8j", 0.2464, 0.1641, 0.2297]], "relaxed_in": "r²SCAN+rVV10", "before_relaxation": {"source": "a guess, made by putting other elements into another crystal's structure, with its cell estimated from like compounds, by learned potentials and a fit to DFT's volumes", "space_group": "C2/m", "cell": {"a": 7.969, "b": 13.797, "c": 9.042, "beta": 107.15}, "sites": [["U", "2a", 0, 0, 0], ["U", "4g", 0, 0.3332, 0], ["Tl", "4h", 0, 0.1665, 0.5], ["Po", "4i", 0.2591, 0, 0.7827], ["Po", "8j", 0.2373, 0.1675, 0.2153]]}}, "values": {"formation_energy_eV_per_atom": -0.594, "energy_above_hull_meV_per_atom": 26, "cohesive_energy_eV_per_atom": 3.99, "band_gap_eV": 0.0, "states_at_fermi_level_per_eV_per_atom": 0.49, "unenhanced_sommerfeld_coefficient_mJ_per_K2_per_mol_of_atoms": 1.16, "density_g_per_cm3": 9.08, "volume_Å3_per_atom": 39.51, "magnetic_order": "antiferromagnetic", "kind_of_order_is_decided_in_this_method": false, "net_moment_μB_per_formula_unit": 0.0, "formation_energy_with_spin_orbit_eV_per_atom": -0.483, "band_gap_with_spin_orbit_eV": 0.0, "states_at_fermi_level_with_spin_orbit_per_eV_per_atom": 0.41, "dimensions_of_bonding": 3, "is_polar": false, "nearest_neighbours_Å": {"U–Po": 3.2, "Tl–Po": 3.44}, "neighbours": {"U1": "6 Po (4 at 3.20 and 2 at 3.24 Å) [octahedron]", "U2": "6 Po (2 at 3.20, 2 at 3.21 and 2 at 3.23 Å) [octahedron]", "Tl": "6 Po (2 at 3.44 and 4 at 3.45 Å) [octahedron, angles 82 to 100°]", "Po1": "3 U (2 at 3.21 and 1 at 3.24 Å) and 2 Tl at 3.44 Å", "Po2": "3 U (2 at 3.20 and 1 at 3.23 Å) and 2 Tl at 3.45 Å"}, "lowest_mixture_of_other_formulas": [{"formula": "UTlPo2", "space_group": "R-3m", "share_of_atoms": 0.727, "formation_energy_eV_per_atom": -0.584, "structure_is_by_analogy": true}, {"formula": "UPo2", "space_group": "Immm", "share_of_atoms": 0.273, "formation_energy_eV_per_atom": -0.718, "structure_is_by_analogy": true}], "energy_above_that_mixture_meV_per_atom": 26}, "notes_on_the_results": {"notes": ["The formation energy is relative to α-U, hcp Tl and simple cubic Po.", "The relaxed crystal is itself among the listed phases, one built by analogy with a form of Tl₂U₃Te₆.", "Polonium and uranium have no stable isotopes, so this crystal is radioactive.", "The magnetic order is undecided, since the lowest states are too close to rank with confidence."]}, "run_times": {"relaxation_and_ground_state": ["r²SCAN+rVV10 single point (11 atoms, 3×3×3 k-mesh, spin-polarised): 3.3 min on 4 vCPUs (Intel Xeon).", "r²SCAN+rVV10 single point, 18 runs (light settings): from 37 s (11 atoms, 84 k-points) to 44 min (22 atoms, 48 k-points, spin-polarised) on 16 vCPUs, summing to 2.2 h.", "r²SCAN+rVV10 single point (22 atoms, 120 k-points, spin-polarised): 72 min on 32 vCPUs (Intel Xeon).", "r²SCAN+rVV10 relaxation, with its SCF unconverged, 2 runs (spin-polarised): 3.9 min (11 atoms, 100 k-points) and 16 min (22 atoms, 60 k-points) on 16 vCPUs.", "r²SCAN+rVV10 relaxation (11 atoms, 100 k-points, spin-polarised, 15 steps): 62 min on 32 vCPUs (Intel Xeon).", "r²SCAN+rVV10 relaxation, 3 runs (spin-polarised, 6 steps): from 18 min (11 atoms, 240 k-points) to 44 min (22 atoms, 120 k-points) on 16 vCPUs (Intel Xeon), summing to 83 min.", "r²SCAN+rVV10 single point, with its SCF unconverged, 2 runs (22 atoms, spin-polarised): 14 min (48 k-points, light settings) and 17 min (120 k-points) on 16 vCPUs (Intel Xeon).", "r²SCAN+rVV10 relaxation, unfinished (22 atoms, 60 k-points, spin-polarised): 5.0 h on 32 vCPUs (Intel Xeon).", "r²SCAN+rVV10 single point with band energies (22 atoms, 120 k-points, bands at 119 k-points, spin-polarised): 4.2 min on 16 vCPUs (AMD EPYC).", "r²SCAN+rVV10 single point with density of states (22 atoms, 30 k-points, 240-point k-mesh for the density of states, spin-polarised): 4.6 min on 16 vCPUs (Intel Xeon).", "r²SCAN+rVV10+SOC single point with density of states (22 atoms, 30 k-points, 240-point k-mesh for the density of states): 50 min on 16 vCPUs (AMD EPYC).", "Together these used 318 vCPU-hours."]}}